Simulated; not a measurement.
{"film": "amorphous InGaZnO₄", "defect": "one H in an oxygen vacancy", "method": "Plane-wave PAW DFT in VASP 6.6.1, with the potentials In_d, Ga_d_GW, Zn, O and H, at 450 eV, in a periodic amorphous cell of about 72 metal atoms, made self-consistent at the one k-point (¼, ¼, ¼). Each run begins with a rough one in PBEsol, which in a charged cell gives a BRMIX warning, as it starts from neutral atoms. Every run is a single point at a structure that r²SCAN relaxed in our DFT code, in a cell that a learned potential had quenched. A defect's structure is a minimum from a search about one site. It needn't be the lowest there, nor its charge the stable one. The cell has one defect for about 100 O, and a uniform background cancels any charge. Its O are matched to the perfect film's by the least movement, which also names any vacant site, and a distance from the defect is from the nearest of that site and its H. r²SCAN and LAK are meta-GGAs, and HSE06 is a screened hybrid. A shift is a core electron's binding energy, as XPS sees it, less its element's mean in the perfect cell. An initial-state shift has no hole, and is that of the depth of r²SCAN's 1s level, for the metals too. A shift with the hole comes from the cost in total energy of taking an electron from one atom's O 1s, In 3d, Ga 2p or Zn 2p shell and out of the cell, while the valence electrons relax, without spin, and the atoms and the other core electrons are held. That cost less the 1s level's depth is set against its mean over eight O, or two atoms of that metal, drawn at random from the perfect cell, and the difference is added to the initial-state shift. A defect's cell is aligned with the perfect one on the levels of the half of the atoms that lie furthest from the defect. The atoms described are any hydroxyl's O, the nearest metal to any H on metal and, where electrons are trapped, the nearby metal or pair of metals whose spheres gain most s electrons in r²SCAN. Beside an H, those must also match the metals that hold the electrons in our DFT code. If that leaves no O or no metal, the most changed one is added, which is that within 4 Å whose 1s level the defect moves most, up or down. In, Ga and Zn count as bonded to O within 2.65, 2.35 and 2.5 Å, and to H within 2.45, 2.2 and 2.25, and H to O within 1.3.", "film's_making": "The film is modelled by 8 cubic, periodic and stoichiometric cells of 168 atoms, with no surface and no hydrogen of their own. A learned potential cooled each from a melt, at 10 K/ps from 1,900 to 700 K, at no pressure. r²SCAN relaxed the cells to zero pressure, though a cube keeps a shear stress of about 1 GPa, and aged them: it put a vacancy (neutral, and +2) or a proton at each O, or a hydride beside each metal atom, relaxed, undid that and relaxed again, and kept any form that was over 0.04 eV lower with no O–O or metal–metal bond. A wider search can still find lower ones. A sputtered or ALD film isn't made so, and its structure may differ.", "known_errors": "An initial-state shift can have the wrong sign beside a defect: in our first 450 or so defects, r²SCAN's hole added 0.4 to 1.0 eV at a hydroxyl, and took 0.3 to 1.0 eV from a metal with trapped electrons, 0.2 ± 0.1 from a hydride's metal and 0.1 ± 0.2 from an O beside a vacancy. Beside a charged defect that was alone, with no free carriers, the shifts would be roughly 0.2 eV higher for each positive charge and lower for each negative one, which can be 100% of them, and that isn't added. The few drawn atoms leave the zero of the shifts with a hole unsure by about 0.04 eV, or 8% of a shift of 0.5 eV. In five defects' cells, a cutoff of 600 eV or four k-points moved r²SCAN's shifts by at most 0.01 eV, or 2% of their mean size. Between gases, such shifts were within about 5% of those of PySCF with all electrons, though each metal had only two or three gases. No larger cell was tried, and no second code has repeated a film.", "lab_check": "Against hydroxyls' measured O 1s shifts in eight crystalline hydroxides and oxyhydroxides, r²SCAN's were 14% (0.16 eV) off on average, mostly too small, which passes our bar of 25%. LAK's and HSE06's were 12% off. In amorphous InGaZnO₄, ZnGa₂O₄ and ZnAl₂O₄, seven separations of O 1s from a metal's line, less the same in that metal's own oxide, were 92% (0.23 eV) off in r²SCAN, which misses that bar, though the sources themselves scatter by 0.1 to 0.3 eV. The shifts of metal–metal bonds in GaSe and InSe had the right sign and were 33% too small, but are too few for a test. No shift at a vacancy or a hydride was checked.", "series": "XPS shifts: single H atoms in oxygen vacancies in amorphous InGaZnO₄", "cell": {"name": "cell 8, site 121", "atoms_with_no_defect": "In24 Ga24 Zn24 O96", "side_Å": 12.92, "film's_density_g/cm³": 5.84}, "charge": "+1", "hydrogen_is": "H on metal", "metals_about_the_vacant_site_in_the_perfect_film": "GaZn2", "atoms_within_4_Å_of_the_defect_or_described_below,_by_their_numbers_in_this_cell,_xyz_in_Å": "the vacant site: 0.06 0.05 -0.44; H 167: 0.00 0.00 0.00; Ga 27: 1.54 0.09 0.41; Zn 63: -0.96 -0.84 -2.13; Zn 70: -1.59 1.62 -0.04; O 75: -2.04 0.83 -1.74; O 139: 2.60 0.33 -1.08; O 94: 1.56 1.68 1.44; O 84: -1.49 -2.21 -0.83; O 121: 0.79 -1.46 -2.89; O 85: 2.29 -1.31 1.36; O 95: -3.02 0.13 0.59; O 73: -1.47 1.97 1.87; Ga 29: 2.21 -0.42 -2.76; Zn 66: 0.19 1.44 2.91; Ga 25: -2.84 -1.66 0.24; Zn 57: 1.24 -1.53 2.99; O 76: 1.70 3.13 -1.81; O 97: -0.61 1.30 -4.06; Zn 52: -2.93 0.74 2.49; O 123: -1.14 3.76 -0.15; Ga 44: 3.17 2.04 -1.84; O 148: 0.16 -0.19 3.99", "atoms": [{"line": "O 1s of atom 75", "is": "the most changed O within 4 Å", "neighbours_(and_how_many_O_each_metal_has)": "Zn at 1.92 Å (4 O), Zn at 2.03 Å (4 O), In at 2.17 Å (6 O), In at 2.23 Å (6 O)", "from_the_defect_Å": 2.58, "in_the_perfect_film": "Zn at 1.96 Å (4 O), In at 2.10 Å (6 O), In at 2.11 Å (6 O), Zn at 2.25 Å (5 O)", "moved_from_there_Å": 0.17, "initial-state_shift_in_r²SCAN_eV": 0.18, "of_which_the_change_from_the_perfect_film_eV": 0.7, "shift_with_the_hole_eV": {"r²SCAN": -0.07, "LAK": -0.1, "HSE06": -0.09}}, {"line": "Ga 2p of atom 27", "is": "the nearest metal to an H on metal", "neighbours": "O at 1.85, 1.85 and 1.90 Å; H at 1.60 Å; nearest metal Zn at 3.05 Å", "from_the_defect_Å": 1.6, "in_the_perfect_film": "O at 1.80, 1.85, 1.87 and 1.88 Å; nearest metal Zn at 3.07 Å", "moved_from_there_Å": 0.11, "initial-state_shift_in_r²SCAN_eV": 0.19, "of_which_the_change_from_the_perfect_film_eV": 0.52, "shift_with_the_hole_eV": {"r²SCAN": 0.07, "LAK": 0.03, "HSE06": 0.06}}], "other_atoms_within_4_Å": {"columns": "the atom (and its neighbours), its distance from the defect in Å, its initial-state shift in r²SCAN, and the change in that from the perfect film, in eV", "rows": ["Zn 63 (4 O, was 5 O) 2.16 -0.10 0.51", "Zn 70 (4 O) 2.27 0.69 0.99", "O 139 (Ga3) 2.63 0.26 -0.04", "O 94 (InGaZn) 2.71 0.41 0.20", "O 84 (InGaZn) 2.77 -0.04 0.30", "O 121 (GaZn2, was InGaZn2) 2.96 0.02 -0.04", "O 85 (InGaZn2) 2.97 0.05 0.05", "O 95 (InGaZn2) 3.08 -0.04 0.18", "O 73 (GaZn3) 3.09 0.45 0.11", "Ga 29 (4 O) 3.20 0.15 -0.09", "Zn 66 (4 O) 3.25 0.02 0.13", "Ga 25 (4 O) 3.30 -0.03 0.17", "Zn 57 (4 O) 3.58 -0.07 -0.02", "O 76 (In2Ga) 3.75 -0.02 0.05", "O 97 (In2Ga) 3.88 -0.42 0.10", "Zn 52 (4 O) 3.91 -0.37 0.05", "O 123 (InGa2Zn, was InGa2) 3.91 0.26 0.41", "Ga 44 (5 O) 3.94 0.17 -0.02", "O 148 (InZn3) 4.00 0.12 0.02"]}, "initial-state_shifts_in_r²SCAN_of_the_cell's_95_O": {"mean_change_from_the_perfect_film_of_the_12_within_4_Å_eV": 0.17, "greatest_eV": {"here": 1.01, "at_the_same_sites_in_the_perfect_film": 0.99}, "number_over_+0.8_eV": {"here": 1, "at_the_same_sites_in_the_perfect_film": 1}}, "rough_addition_to_the_shifts_beside_the_defect_if_it_were_alone,_with_no_background_or_free_carriers,_as_a_point_charge_in_the_film's_calculated_static_permittivity_eV": 0.2, "mean_seconds_for_one_hole_on_16_vCPUs,_with_the_last_two_starting_from_r²SCAN's_orbitals": {"the start in PBEsol": 202, "r²SCAN": 334, "LAK": 416, "HSE06": 2328}, "run_times": ["r²SCAN ground state, with core levels and field gradients, in VASP, 2 runs (168 atoms): 492 to 545 s each on 16 vCPUs (AMD EPYC, Intel Xeon).", "single points with a core hole in r²SCAN, then LAK, then HSE06, in VASP, 2 runs (168 atoms): 3,103 to 3,463 s each on 16 vCPUs (AMD EPYC).", "LAK ground state, with core levels and field gradients, in VASP (168 atoms): 606 s on 16 vCPUs (AMD EPYC).", "HSE06 ground state, with core levels and field gradients, in VASP (168 atoms): 3,838 s on 16 vCPUs (AMD EPYC)."]}